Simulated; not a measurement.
{"formula": "Ni2TiIn", "space_group": "Fm-3m", "property": "relaxed structure and ground state", "method": {"name": "revPBE+D3", "program": "dft", "in_general": "The crystal is relaxed with density functional theory in a plane-wave PAW code, using revPBE+D3, with spin. That is revPBE, a GGA functional, with the D3(BJ) correction for dispersion forces. DFT starts from a learned potential's guess (PET-MAD or PET-OMat) where that lies near the starting structure, and from the starting structure too where the guess goes far. A few collinear magnetic orders are tried wherever a moment survives, and the relaxation keeps the starting symmetry unless such an order lowers it. All this is at 0 K, for perfectly ordered crystals, without zero-point energy, spin–orbit coupling or a Hubbard U."}, "values": {"volume_Å3_per_atom": 13.63, "density_g_per_cm3": 8.53, "formation_energy_eV_per_atom": -0.386, "band_gap_eV": 0.0, "magnetic_order": "none"}, "structure": {"cell": {"a": 6.019}, "sites": [["Ni", "8c", 0.25, 0.25, 0.25], ["Ti", "4a", 0, 0, 0], ["In", "4b", 0.5, 0.5, 0.5]], "relaxed_in": "revPBE+D3", "starting_structure": "a calculated one from the Materials Project", "before_relaxation": {"space_group": "Fm-3m", "cell": {"a": 6.126}, "sites": [["Ni", "8c", 0.25, 0.25, 0.25], ["Ti", "4a", 0, 0, 0], ["In", "4b", 0.5, 0.5, 0.5]]}}, "notes_on_the_results": {"notes": ["Relaxed Ni₂TiIn: space group Fm-3m, 4 atoms in the primitive cell, 13.63 Å³ per atom, 8.53 g/cm³", "Neighbours: Ni has 4 Ti at 2.61 Å, 4 In at 2.61 Å and 6 Ni at 3.01 Å. Ti has 8 Ni at 2.61 Å and 6 In at 3.01 Å. In has 8 Ni at 2.61 Å and 6 Ti at 3.01 Å.", "Formation energy: −0.386 eV per atom, from ferromagnetic fcc Ni (space group Fm-3m), ω-Ti (space group P6/mmm; revPBE+D3 puts this form 19 meV per atom lower than hcp Ti) and fcc In (space group Fm-3m, not its usual form).", "Magnetism: no moments. No lower state came from starting with parallel or opposed spins.", "Band gap (revPBE+D3): none, so it is a metal. The density of states at the Fermi level, averaged over about 0.1 eV, is 0.91 per eV per atom."]}, "run_times": {"this_calculation": ["revPBE+D3 single point, 15 runs: from 3 s (4 atoms, 8×8×8 k-mesh, light settings) to 7 s (8 atoms, 256 k-points, spin-polarised, light settings) on 4 vCPUs (AMD EPYC), summing to 81 s.", "revPBE+D3 relaxation, 2 runs (4 atoms): 5 s (9×9×9 k-mesh, 6 steps) and 7 s (16×16×16 k-mesh, 3 steps) on 4 vCPUs (AMD EPYC).", "revPBE+D3 single point with band energies (4 atoms, 9×9×9 k-mesh, bands at 145 k-points): 4 s on 4 vCPUs (AMD EPYC).", "s-dftd3, D3 dispersion energies at several volumes (4 atoms): 1 s on 4 vCPUs (AMD EPYC).", "Together these used 6.5 vCPU-minutes."]}}